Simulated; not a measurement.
{"formula": "La4FeBi2", "space_group": "I4/mmm", "property": "relaxed structure and formation energy", "method": {"name": "r²SCAN+rVV10", "program": "our DFT code"}, "notes": ["A learned potential took the relaxation's first steps, and DFT finished it. No distortion of lower symmetry was looked for, except any that an order of spins or orbitals brings, so the crystal may be unstable against one.", "The values with spin–orbit coupling rest on a further run, with no atom moved and the spins started along c. All the others leave it out. In our tests on six compounds, our DFT code and VASP differed by 0.01 eV per atom on average in the coupling's effect on the formation energy.", "The hull is built from a list of measured and predicted phases of these elements, in the same method. Most of those were relaxed by a learned potential and then loosely by DFT, which in a few left the potential's cell as it was.", "In our tests the cohesive energies of 22 transition metals missed by 0.4 eV per atom on average, and a compound carries its elements' errors in proportion.", "Without spin–orbit coupling, which lowers free atoms of Tl, Pb, Bi and Po, the cohesive energy is too high.", "The states at the Fermi level are averaged over about 0.1 eV.", "A label such as La1 counts that element's sites, in the structure's order.", "The formation energy is relative to double hcp La, ferromagnetic bcc Fe and rhombohedral Bi.", "Our list of phases has no other structure of this formula, so none was compared.", "r²SCAN puts the magnetic metals Cr, Fe and Co too low in energy beside many of their compounds, so one that has been made can seem unstable, most of all where that element is among its competing phases. In our tests, the formation energies of CoSb, Co₂P, Zr₂Co, HfCo₂, FeGe, FeSi and Cr₃Si lay about 0.1 to 0.2 eV per atom above measured ones, but those of Pt's alloys with Cr or Fe (CrPt₃, FePt, FePt₃ and Fe₃Pt) lay about as far below."], "caution": "Some of these results are doubtful; see the notes after them.", "structure": {"cell": {"a": 4.96, "c": 17.814}, "sites": [["La", "4c", 0, 0.5, 0], ["La", "4e", 0, 0, 0.1676], ["Fe", "2a", 0, 0, 0], ["Bi", "4e", 0, 0, 0.3562]], "relaxed_in": "r²SCAN+rVV10", "before_relaxation": {"source": "a calculated one from the Alexandria database", "space_group": "I4/mmm", "cell": {"a": 5.018, "c": 17.821}, "sites": [["La", "4c", 0, 0.5, 0], ["La", "4e", 0, 0, 0.1682], ["Fe", "2a", 0, 0, 0], ["Bi", "4e", 0, 0, 0.3569]]}}, "values": {"formation_energy_eV_per_atom": -0.681, "energy_above_hull_meV_per_atom": 116, "cohesive_energy_eV_per_atom": 4.53, "band_gap_eV": 0.0, "states_at_fermi_level_per_eV_per_atom": 0.68, "unenhanced_sommerfeld_coefficient_mJ_per_K2_per_mol_of_atoms": 1.6, "density_g_per_cm3": 7.8, "volume_Å3_per_atom": 31.3, "magnetic_order": "ferromagnetic", "kind_of_order_is_decided_in_this_method": false, "net_moment_μB_per_formula_unit": 0.21, "formation_energy_with_spin_orbit_eV_per_atom": -0.665, "band_gap_with_spin_orbit_eV": 0.0, "states_at_fermi_level_with_spin_orbit_per_eV_per_atom": 0.69, "dimensions_of_bonding": 3, "is_polar": false, "nearest_neighbours_Å": {"La–Fe": 2.48, "La–Bi": 3.36}, "neighbours": {"La1": "2 Fe at 2.48 Å (180° apart), 8 La (4 at 3.51 and 4 at 3.88 Å) and 4 Bi at 3.57 Å", "La2": "1 Fe at 2.99 Å, 5 Bi (1 at 3.36 and 4 at 3.53 Å) and 4 La at 3.88 Å", "Fe": "6 La (4 at 2.48 and 2 at 2.99 Å) [octahedron, uneven bonds]", "Bi": "9 La (1 at 3.36, 4 at 3.53 and 4 at 3.57 Å)"}, "lowest_mixture_of_other_formulas": [{"formula": "La2Bi", "space_group": "I4/mmm", "share_of_atoms": 0.857, "formation_energy_eV_per_atom": -0.93, "structure_is_from": "the Materials Project"}, {"formula": "Fe", "share_of_atoms": 0.143}], "energy_above_that_mixture_meV_per_atom": 116}, "notes_on_the_results": {"notes": ["The magnetic order is undecided, since the lowest states are too close to rank with confidence. DFT often gives a metal weak moments that the real one lacks, so this one's may not be real."], "on_the_method": {"known_error": "On compounds with a large volume per atom in our tests, it missed measured formation enthalpies by 0.06 eV per atom and volumes by 1.7% on average. Its competing phases and elements may have used any of our builds. Put on one zero, their energies agreed within 0.13 meV per atom in nine of ten, but about one magnetic run in fifty ended in another state."}}, "run_times": {"relaxation_and_ground_state": ["The learned potential PET-OMat, first guess at the structure, which DFT may not use (7 atoms): 9 s on 4 vCPUs (AMD EPYC).", "Our DFT code, r²SCAN+rVV10 single point, 7 runs (7 atoms): from 12 s (243 k-points, light settings) to 24 s (288 k-points, spin-polarised, light settings) on 4 vCPUs (AMD EPYC), summing to 2.1 min.", "Our DFT code, r²SCAN+rVV10 single point, 4 runs (spin-polarised): from 8 s (14 atoms, 128 k-points, light settings) to 23 s (14 atoms, 144 k-points, light settings) on 16 vCPUs (AMD EPYC), summing to 55 s.", "Our DFT code, r²SCAN+rVV10 relaxation, 4 runs (7 atoms): from 8 s (243 k-points, 5 steps) to 22 s (147 k-points, spin-polarised, 9 steps) on 16 vCPUs, summing to 64 s.", "Our DFT code, r²SCAN+rVV10 single point with band energies (7 atoms, 392 k-points, bands at 127 k-points, spin-polarised): 23 s on 16 vCPUs (AMD EPYC).", "Our DFT code, r²SCAN+rVV10 single point with density of states (7 atoms, 147 k-points, 1,176-point k-mesh for the density of states, spin-polarised): 21 s on 16 vCPUs (AMD EPYC).", "Our DFT code, r²SCAN+rVV10+SOC single point with density of states (7 atoms, 147 k-points, 1,176-point k-mesh for the density of states): 50 s on 16 vCPUs (AMD EPYC).", "Together these used 66 vCPU-minutes."]}}